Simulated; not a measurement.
{"material": "I4/mcm FeSn₂(110) on P4/mmm MnIr(101)", "family": "joints between two conductors", "design": {"substrate": "MnIr", "film": "FeSn2", "fit": 1}, "method": "One abrupt interface between two stoichiometric slabs in vacuum, at 0 K, with the film strained to the substrate. Indices are on the axes of each space group's standard setting. Each crystal was relaxed beforehand in r²SCAN+rVV10 in VASP. The learned potential PET-MAD ranked its faces and endings, and with D3 chose the arrangement, and but for magnetic metals and some other magnets set the film's thinning and inner displacements and each slab's far face, which DFT holds as they are. r²SCAN+rVV10 in our DFT code (PAW, 480 eV, dipole correction) relaxed up to 6 Å on each side of the interface, and the same atoms of each slab alone, for up to three pairs of endings. The values are those of the pair with the highest work of separation less the cost of its two cuts, which is the potential's less what the bare slabs gain in DFT.", "check_against_measurements": {"summary": "The works were compared with published values for 30 pairs. The 6 pairs of solid elements, whose values rest on estimated surface energies, were 0.27 J/m² off (root mean square), but the 24 of a metal on a carbide, nitride or boride, mostly measured as liquid drops and then raised by 28% (the median by which the solid metals' calculated surface energies exceed their liquids' measured surface tensions), were 1.3 J/m² too high on average, and their differences hardly beat predicting none (1.15 against 1.26 J/m²). The work functions of 41 faces, nearly all of elements, were 0.31 eV off, and 0.11 eV too low on average. Works between other compounds, and the distance, are unchecked. About a fifth of the library was added after this comparison: most of its magnets, ordered alloys and semimetals, every crystal of over 24 atoms, and those with Pr, Nd or a noble gas.", "properties": {"work of separation": {"bar": "missed, with an error in a change of 1.18 J/m², against a bar of 0.45 and 1.44 for predicting no change", "least_change_taken_as_resolved": "1.45 J/m²"}, "contact potential": {"bar": "missed, with an error in a change of 0.41 eV, against a bar of 0.30 and 0.82 for predicting no change", "least_change_taken_as_resolved": "0.45 eV"}}}, "warnings": ["r²SCAN often makes a magnetic metal's moments too large, as it may MnIr's.", "r²SCAN often makes a magnetic metal's moments too large, as it may FeSn₂'s.", "Only one relative direction of the two magnets' spins was tried.", "Nothing tests how far the two crystals would react in time, or whether this interface could be grown. Other faces, endings or oxygen contents can give very different values."], "substrate": {"formula": "MnIr", "space_group": "P4/mmm", "lattice_lengths_A": [2.728, 2.728, 3.598], "face": "(101)", "cells_in_the_ending": 1, "outer_planes_before_relaxing": "Mn₂Ir₂, Mn₂Ir₂ at 2.2 Å", "on_the_relaxed_bare_face": "each element's outermost atom lies at a depth of 0.0 Å for Mn and 0.1 Å for Ir", "bare_work_function_eV": 5.0}, "film": {"formula": "FeSn2", "space_group": "I4/mcm", "lattice_lengths_A": [6.555, 6.555, 5.298], "face": "(110)", "cells_in_the_ending": 1, "outer_planes_before_relaxing": "Sn₂, Fe₄ at 0.8 Å, Sn₂ at 1.6 Å", "on_the_relaxed_bare_face": "each element's outermost atom lies at a depth of 0.0 Å for Sn and 1.0 Å for Fe", "space_group_note": "The group is that without the spins. The cell was relaxed in a magnetic order of lower symmetry.", "note": "The lattice lengths are the unstrained crystal's, and the bare levels the strained film's.", "bare_work_function_eV": 4.48}, "fit": "1 cell of FeSn₂(110) on 2 of MnIr(101), with [001] along [1-1-1], in 49.3 Å² and 84 atoms; the film is strained by +2.3% and −1.9% in the plane and −0.2% along its normal", "values": {"work_of_separation_J_per_m2": 2.79, "shortest_distance_across_A": 2.62, "contact_potential_eV": -0.52}, "standard_errors": {}, "definitions": {"work_of_separation_J_per_m2": "The energy to part the interface into two relaxed slabs, with the film still strained.", "shortest_distance_across_A": "The shortest distance between an atom of the substrate and one of the film.", "contact_potential_eV": "The film's work function less the substrate's, on the bare faces that join."}, "search": ["the learned potential PET-MAD, with D3's dispersion, relaxed 30 placings of 3 pairs of endings, and has a work of separation of 3.18 J/m² for this one", "MnIr ends, before relaxing and in one cell of its face, in Mn₂Ir₂, Mn₂Ir₂ at 2.2 Å", "FeSn₂ ends, before relaxing and in one cell of its face, in Sn₂, Fe₄ at 0.8 Å, Sn₂ at 1.6 Å", "MnIr's (101) is (111) on the fcc-like axes that are often used for it", "the potential has no spin, and was given V in place of Mn and Cr in place of Fe", "in the search, magnetic MnIr kept its bulk's structure throughout", "in the search, magnetic FeSn₂ kept its bulk's structure throughout"], "other_endings": ["in the same DFT with FeSn₂ ending in Sn₄, Sn₂ at 1.5 Å, Fe₄ at 2.3 Å, which ranks 0.29 J/m² behind: contact potential −0.48 eV and work of separation 2.58 J/m², with a bare work function of 4.52 eV for FeSn₂ and Sn–Ir nearest across (its joined cell's furthest atom, of Sn, moved 0.26 Å)", "in the same DFT with FeSn₂ ending in Sn₂, Sn₂ at 1.5 Å, Fe₄ at 2.3 Å (the cut goes through a plane of Sn₄, and leaves it partly filled, with Sn₂), which ranks 0.60 J/m² behind: contact potential −0.47 eV and work of separation 2.26 J/m², with a bare work function of 4.53 eV for FeSn₂ and Sn–Ir nearest across (its joined cell's furthest atom, of Sn, moved 0.53 Å)"], "bonding": "shortest distance across 2.62 Å (Sn–Ir, the film's atom first); contacts within 1.17 times their covalent radii and 0.7 Å of both atoms' shortest: Sn–Ir 4.1 per nm² at 2.62–2.63 Å, Sn–Mn 8.1 per nm² at 2.62–2.73 Å, Fe–Ir 12.2 per nm² at 2.70–2.85 Å, Fe–Mn 12.2 per nm² at 2.85–3.00 Å", "magnetism": ["bulk MnIr is antiferromagnetic, with 3.4 µB on Mn, which came lowest from 6 collinear starts in VASP's r²SCAN before it was relaxed, by 252 meV for each magnetic atom; longer and non-collinear orders weren't tried, and the real crystal's may differ", "in our DFT code's spheres, which differ from VASP's, its magnetic atoms nearest the interface have 3.4 to 3.6 µB on Mn, against 3.8 µB on Mn at the bare face; inside the slab they have 3.3 to 3.4 µB on Mn", "MnIr's cells are counted as magnetic ones, and its slab's moments needn't cancel", "bulk FeSn₂ is antiferromagnetic, with 2.4 µB on Fe, which came lowest from 7 collinear starts in VASP's r²SCAN before it was relaxed, by 20 meV for each magnetic atom; longer and non-collinear orders weren't tried, and the real crystal's may differ", "in our DFT code's spheres, which differ from VASP's, its magnetic atoms nearest the interface have 2.7 to 2.8 µB on Fe, against 2.7 µB on Fe at the bare face; inside the slab they have 2.5 µB on Fe", "FeSn₂'s cells are counted as magnetic ones, and its slab's moments needn't cancel", "with spins started as in the bulk, the joined cell has −0.4 µB, and its parts 0.0"], "moments_of_the_structures_atoms_bohr_magnetons": [3.81, 0.01, -3.8, -0.0, 3.44, 0.0, -3.43, 0.01, 3.35, 0.01, -3.33, 0.01, 3.36, -0.01, -3.36, -0.01, 3.38, -0.02, -3.42, -0.03, 3.42, -0.01, -3.56, 0.12, 3.81, 0.01, -3.8, 0.0, 3.44, 0.01, -3.44, 0.01, 3.35, 0.0, -3.34, 0.0, 3.37, 0.01, -3.36, 0.0, 3.38, -0.0, -3.39, 0.0, 3.41, -0.06, -3.54, -0.13, 0.04, 0.04, -0.04, -0.04, -0.0, 0.0, 2.58, 2.56, -2.58, -2.56, -0.0, -0.0, 0.0, 0.0, -0.0, -0.0, 0.0, 0.0, 2.48, 2.48, -2.49, -2.49, -0.01, -0.01, -0.0, -0.01, 0.0, 0.01, -0.01, 0.01, 2.75, 2.7, -2.66, -2.74, -0.01, -0.01], "structure": {"cell_A": [[5.276, 0.0, 0.0], [-0.368, 9.341, 0.0], [0.0, 0.0, 38.4]], "symbols": "Mn Ir Mn Ir Mn Ir Mn Ir Mn Ir Mn Ir Mn Ir Mn Ir Mn Ir Mn Ir Mn Ir Mn Ir Mn Ir Mn Ir Mn Ir Mn Ir Mn Ir Mn Ir Mn Ir Mn Ir Mn Ir Mn Ir Mn Ir Mn Ir Sn Sn Sn Sn Sn Sn Fe Fe Fe Fe Sn Sn Sn Sn Sn Sn Sn Sn Fe Fe Fe Fe Sn Sn Sn Sn Sn Sn Sn Sn Fe Fe Fe Fe Sn Sn", "substrate_atoms": 48, "positions_from_the_learned_potential_A": [[4.54, 2.74, 6.53], [3.31, 0.41, 6.53], [0.68, 0.41, 6.53], [1.9, 2.74, 6.53], [2.09, 1.26, 8.7], [3.31, 3.6, 8.7], [0.68, 3.6, 8.7], [4.72, 1.26, 8.7], [2.09, 4.45, 10.88], [0.86, 2.11, 10.88], [3.5, 2.11, 10.88], [4.72, 4.45, 10.88], [4.91, 2.97, 13.05], [3.68, 0.63, 13.05], [1.04, 0.63, 13.05], [2.27, 2.97, 13.05], [2.45, 1.48, 15.23], [3.68, 3.82, 15.23], [1.04, 3.82, 15.23], [5.09, 1.48, 15.23], [0.0, 0.0, 17.4], [1.23, 2.34, 17.4], [3.86, 2.34, 17.4], [-0.18, 4.67, 17.4], [1.72, 7.41, 6.53], [0.49, 5.08, 6.53], [3.13, 5.08, 6.53], [4.36, 7.41, 6.53], [4.54, 5.93, 8.7], [0.49, 8.27, 8.7], [3.13, 8.27, 8.7], [1.9, 5.93, 8.7], [4.54, 9.12, 10.88], [3.31, 6.78, 10.88], [0.68, 6.78, 10.88], [1.9, 9.12, 10.88], [2.09, 7.64, 13.05], [0.86, 5.3, 13.05], [3.5, 5.3, 13.05], [4.72, 7.64, 13.05], [4.91, 6.15, 15.23], [0.86, 8.49, 15.23], [3.5, 8.49, 15.23], [2.27, 6.15, 15.23], [2.45, 4.67, 17.4], [3.68, 7.01, 17.4], [1.04, 7.01, 17.4], [2.64, 0.0, 17.4], [0.03, 0.0, 31.87], [2.36, 7.68, 31.87], [2.48, 4.67, 31.87], [-0.09, 3.01, 31.87], [2.61, 1.51, 30.38], [-0.22, 6.18, 30.38], [3.83, 3.84, 29.56], [1.2, 3.84, 29.56], [1.01, 8.51, 29.56], [3.65, 8.51, 29.56], [-0.03, 1.51, 28.74], [2.42, 6.18, 28.74], [-0.16, 4.67, 27.24], [2.55, 3.01, 27.24], [2.67, 0.0, 27.24], [-0.27, 7.68, 27.24], [2.42, 6.18, 25.75], [-0.03, 1.51, 25.75], [3.65, 8.51, 24.93], [1.01, 8.51, 24.93], [1.2, 3.84, 24.93], [3.83, 3.84, 24.93], [-0.22, 6.18, 24.11], [2.61, 1.51, 24.11], [0.03, 0.0, 22.62], [2.36, 7.68, 22.62], [2.48, 4.67, 22.62], [-0.09, 3.01, 22.62], [2.61, 1.51, 21.13], [-0.22, 6.18, 21.13], [3.83, 3.84, 20.31], [1.2, 3.84, 20.31], [1.01, 8.51, 20.31], [3.65, 8.51, 20.31], [-0.03, 1.51, 19.49], [2.42, 6.18, 19.49]], "relaxed_positions_A": [[4.54, 2.74, 6.53], [3.31, 0.41, 6.53], [0.68, 0.41, 6.53], [1.9, 2.74, 6.53], [2.09, 1.26, 8.7], [3.31, 3.6, 8.7], [0.68, 3.6, 8.7], [4.72, 1.26, 8.7], [2.09, 4.45, 10.88], [0.86, 2.11, 10.88], [3.5, 2.11, 10.88], [4.72, 4.45, 10.88], [4.92, 2.98, 13.04], [3.69, 0.64, 13.04], [1.06, 0.64, 13.04], [2.28, 2.97, 13.05], [2.46, 1.47, 15.24], [3.69, 3.83, 15.21], [1.02, 3.84, 15.23], [5.11, 1.49, 15.2], [-0.02, -0.06, 17.3], [1.22, 2.35, 17.35], [3.81, 2.35, 17.32], [-0.21, 4.65, 17.54], [1.72, 7.41, 6.53], [0.49, 5.08, 6.53], [3.13, 5.08, 6.53], [4.36, 7.41, 6.53], [4.54, 5.93, 8.7], [0.49, 8.27, 8.7], [3.13, 8.27, 8.7], [1.9, 5.93, 8.7], [4.54, 9.12, 10.88], [3.31, 6.78, 10.88], [0.68, 6.78, 10.88], [1.9, 9.12, 10.88], [2.1, 7.64, 13.04], [0.87, 5.31, 13.04], [3.51, 5.31, 13.04], [4.74, 7.64, 13.05], [4.92, 6.14, 15.24], [0.88, 8.5, 15.21], [3.48, 8.51, 15.24], [2.28, 6.16, 15.21], [2.43, 4.6, 17.32], [3.68, 7.02, 17.35], [0.99, 7.02, 17.35], [2.6, -0.02, 17.56], [0.04, -0.07, 31.5], [2.38, 7.61, 31.5], [2.5, 4.6, 31.5], [-0.07, 2.94, 31.5], [2.62, 1.43, 30.01], [-0.2, 6.11, 30.01], [3.85, 3.77, 29.19], [1.21, 3.77, 29.19], [1.03, 8.44, 29.19], [3.67, 8.44, 29.19], [-0.02, 1.43, 28.37], [2.44, 6.11, 28.37], [-0.14, 4.6, 26.88], [2.56, 2.94, 26.88], [2.68, -0.07, 26.88], [-0.26, 7.61, 26.88], [2.44, 6.11, 25.39], [-0.02, 1.43, 25.39], [3.67, 8.44, 24.56], [1.03, 8.44, 24.56], [1.21, 3.77, 24.56], [3.85, 3.77, 24.56], [-0.2, 6.11, 23.68], [2.62, 1.43, 23.69], [0.05, -0.09, 22.26], [2.36, 7.63, 22.27], [2.51, 4.59, 22.27], [-0.08, 2.96, 22.27], [2.61, 1.46, 20.62], [-0.21, 6.13, 20.6], [3.88, 3.79, 19.82], [1.25, 3.76, 19.81], [1.02, 8.46, 19.82], [3.65, 8.44, 19.73], [-0.03, 1.45, 19.46], [2.42, 6.11, 19.46]], "largest_force_eV_per_A": 0.024}, "run_times": ["structure search with the learned potential PET-MAD and D3 (84 atoms): 117 s on 16 vCPUs (Intel Xeon).", "r²SCAN+rVV10 relaxation of a slab in our DFT code, 7 runs (36 to 84 atoms): 163 to 2,659 s each on 16 vCPUs (Intel Xeon).", "r²SCAN+rVV10 single point of a slab in our DFT code, 3 runs (84 atoms): 246 to 458 s each on 60 vCPUs (AMD EPYC, Intel Xeon).", "r²SCAN+rVV10 single point of a slab in our DFT code, 4 runs (36 to 48 atoms): 94 to 156 s each on 16 vCPUs (AMD EPYC, Intel Xeon)."]}